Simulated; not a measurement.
{"material": "amorphous Sc₂Si₂O₇ on monolayer MoS₂", "family": "amorphous insulators on monolayer channels", "design": {"channel": "MoS2", "host": "Si", "guest": "Sc", "share": 0.5, "nitrogen": 0}, "what": "one periodic stack of amorphous Sc₂Si₂O₇ and monolayer MoS₂, with two interfaces", "formula": "Mo12Sc22H8O81S24Si22", "method": "A stack is periodic, with one perfect trigonal prismatic sheet of 12 formula units between the two faces of a film of the insulator. The film was melted and quenched alone by the learned potential PET-MAD, with every mass set to 25 u, and four hydrogens on each face, which extra anions balance (two H₂O in an oxide). Restraints kept it within 21 Å, the anions apart, and each hydrogen on an anion near its face. That potential, with D3's dispersion, laid the sheet on the film and set the stack's height. Then r²SCAN+rVV10 relaxed its atoms for up to about eight steps at Γ, and r²SCAN at one other k-point lined up the sheet and the film's middle by the potentials at their atoms. The insulator's edges are medians over 6 cells of the glass alone, which PET-MAD quenched and r²SCAN relaxed. They are from PBE0 with 1/ε∞ of exact exchange, in one snapshot of PET-MAD's zero-point and 300 K vibrations. The sheet is cut from the 2H crystal, as r²SCAN+rVV10 relaxes that. Its edges are the free sheet's in HSE06, each moved as spin–orbit coupling moves r²SCAN's. The code is our DFT code, but for the crystal, the spin–orbit shifts and the glass's ε∞, which are VASP's.", "check_against_measurements": {"summary": "This method failed its check, against 20 barriers for holes by photoemission on MoS₂ and WS₂ of one or more layers. A change of insulator was 1.31 eV off (root mean square), where 0.5 was allowed and predicting no change gives 1.28. The values were 1.0 eV off, and the worst, one each of TiO₂ and ZnO, 2.5 eV. Three changes of channel on silica were 0.95 eV off, against 0.57. Six conduction edges by internal photoemission were from 0.4 eV too low to 1.4 eV too high. These figures are from before hydrogen was tethered to the anions in the melt. The channel's gap, which the barrier for electrons subtracts, is unchecked, as are the density, the permittivity and the bonds.", "properties": {}}, "caveats": ["The barriers rest on the dipoles of the film's faces, which the potential and the assumed amount of hydrogen set, and the standard errors leave that out. The potential feels no long-range field, and nothing keeps a film unpolarised. So a stack's barriers are for the film's middle, between faces whose own can differ by 2 eV. An insulator that is grown on a sheet may meet it quite differently, and its screening of the sheet's gap isn't included.", "A stack has a gap if r²SCAN gives it over 0.3 eV at its one k-point. The others are averaged in, and the mean is unsound if they are the majority.", "By our own rule, a cell is partly crystallised if its cations' strongest Bragg peak is over half a perfect crystal's. Glassy ones have 0.15 to 0.4 of it, and some lie between.", "The hybrid's gaps of these glasses can miss those of real films by about 2 eV either way. Silica's is 9.9 eV against a measured 8.9 (Afanas'ev and Stesmans, 2000).", "The quick quench leaves defects in some films, such as molecules of water, or silicon with under four anions."], "against_photoemission": "This very pair wasn't compared. In the check's SiO₂ on monolayer MoS₂, the insulator's conduction edge over the channel's valence edge is 1.41 eV above one group's measured value. In the check's SiO₂ on multilayer MoS₂, the insulator's conduction edge over the channel's valence edge is 0.97 eV above one group's measured value. This design may miss by another amount.", "this_stack": {"electron_barrier_ev": 2.162, "hole_barrier_ev": 3.208, "r2scan_gap_at_one_k_point_ev": 2.14}, "mean_of_all_stacks": {"electron_barrier_ev": 2.617, "hole_barrier_ev": 2.756, "percent_with_a_gap": 100.0}, "partly_crystallised": false, "strongest_bragg_peak_of_the_cations": 0.206, "closest_pair_across_without_hydrogen": {"atoms": "S–O", "angstrom": 3.09}, "hydrogens_on_no_anion": 0, "quench_ps": 14.7, "structure_from_learned_potential": {"lattice_angstrom": [[11.0, 0.0, 0.0], [-5.5, 9.526, 0.0], [0.0, 0.0, 27.352]], "sites_fractional": [["Mo", 0.1654, 0.6628, 0.0475], ["S", 0.8321, 0.3295, 0.9903], ["S", 0.8315, 0.3298, 0.1038], ["Mo", 0.3315, 0.9953, 0.0475], ["S", 0.9994, 0.6627, 0.9906], ["S", 0.999, 0.6628, 0.1042], ["Mo", 0.1644, 0.1607, 0.0474], ["S", 0.8322, 0.8283, 0.9906], ["S", 0.833, 0.8299, 0.1042], ["Mo", 0.3322, 0.4966, 0.0479], ["S", 0.9991, 0.1623, 0.9903], ["S", 0.999, 0.1615, 0.1036], ["Mo", 0.4985, 0.8295, 0.0477], ["S", 0.1662, 0.4966, 0.9908], ["S", 0.1648, 0.4961, 0.1042], ["Mo", 0.4987, 0.3289, 0.048], ["S", 0.1654, 0.9951, 0.9905], ["S", 0.1652, 0.9955, 0.1042], ["Mo", 0.6653, 0.6627, 0.0477], ["S", 0.3314, 0.3286, 0.9919], ["S", 0.3309, 0.3286, 0.1044], ["Mo", 0.8324, 0.9955, 0.0471], ["S", 0.4988, 0.6634, 0.991], ["S", 0.4991, 0.6637, 0.1046], ["Mo", 0.6652, 0.1626, 0.0472], ["S", 0.3321, 0.8291, 0.9908], ["S", 0.3319, 0.8296, 0.1043], ["Mo", 0.8324, 0.4963, 0.0473], ["S", 0.4981, 0.1627, 0.9908], ["S", 0.4986, 0.1619, 0.1044], ["Mo", 0.9993, 0.8289, 0.0474], ["S", 0.6645, 0.4957, 0.9911], ["S", 0.6659, 0.4963, 0.1045], ["Mo", 0.9986, 0.3287, 0.0472], ["S", 0.6647, 0.9952, 0.9905], ["S", 0.6662, 0.9967, 0.1041], ["Si", 0.4608, 0.094, 0.6074], ["Si", 0.6827, 0.4908, 0.6744], ["Sc", 0.1582, 0.472, 0.5609], ["Si", 0.964, 0.8689, 0.7729], ["O", 0.4993, 0.2315, 0.5744], ["O", 0.6901, 0.5209, 0.4571], ["O", 0.936, 0.2411, 0.6474], ["O", 0.093, 0.4368, 0.4708], ["Sc", 0.8397, 0.1192, 0.5906], ["Sc", 0.3532, 0.2818, 0.7338], ["Sc", 0.9777, 0.5976, 0.7388], ["O", 0.0774, 0.1477, 0.4724], ["O", 0.4699, 0.4854, 0.8926], ["Sc", 0.1026, 0.13, 0.3954], ["O", 0.9467, 0.2691, 0.1939], ["O", 0.0051, 0.3396, 0.287], ["O", 0.7954, 0.2943, 0.3538], ["Si", 0.9057, 0.2485, 0.7036], ["Si", 0.6617, 0.9251, 0.4818], ["O", 0.3348, 0.5599, 0.5089], ["O", 0.76, 0.6847, 0.2902], ["O", 0.7541, 0.4179, 0.6416], ["O", 0.5948, 0.7671, 0.7055], ["Si", 0.3696, 0.8799, 0.4445], ["O", 0.8479, 0.7671, 0.8143], ["O", 0.8396, 0.5292, 0.79], ["O", 0.2965, 0.0144, 0.6241], ["O", 0.0005, 0.0255, 0.559], ["O", 0.7849, 0.9684, 0.4406], ["O", 0.0272, 0.259, 0.5458], ["Si", 0.2106, 0.0681, 0.6572], ["O", 0.4282, 0.1685, 0.7748], ["O", 0.2897, 0.2379, 0.6512], ["O", 0.285, 0.3348, 0.7923], ["O", 0.7429, 0.1509, 0.7196], ["Si", 0.9052, 0.2133, 0.2507], ["O", 0.4647, 0.5151, 0.4118], ["Si", 0.8499, 0.8598, 0.4304], ["O", 0.3173, 0.7282, 0.4225], ["O", 0.687, 0.4168, 0.2747], ["O", 0.9481, 0.0907, 0.2615], ["O", 0.0007, 0.4886, 0.5913], ["O", 0.2194, 0.4448, 0.372], ["O", 0.8622, 0.8677, 0.7296], ["Sc", 0.6636, 0.241, 0.2993], ["O", 0.5327, 0.2197, 0.3574], ["O", 0.83, 0.3465, 0.4721], ["O", 0.7592, 0.2504, 0.5729], ["O", 0.0378, 0.0266, 0.7967], ["Si", 0.651, 0.5213, 0.303], ["O", 0.4618, 0.9695, 0.7355], ["Si", 0.8338, 0.414, 0.5921], ["Sc", 0.4037, 0.3671, 0.5927], ["O", 0.3962, 0.7848, 0.6499], ["O", 0.2428, 0.7147, 0.5642], ["O", 0.5307, 0.9426, 0.465], ["Si", 0.6308, 0.5709, 0.4114], ["O", 0.3102, 0.4637, 0.7147], ["Sc", 0.3478, 0.3758, 0.3496], ["O", 0.2259, 0.0595, 0.7153], ["O", 0.4682, 0.7246, 0.8004], ["O", 0.5496, 0.2292, 0.4503], ["O", 0.5549, 0.1163, 0.6551], ["O", 0.1765, 0.1946, 0.3257], ["O", 0.0473, 0.954, 0.641], ["O", 0.1998, 0.6488, 0.7555], ["Sc", 0.009, 0.3762, 0.356], ["Si", 0.305, 0.6891, 0.8018], ["Sc", 0.6465, 0.2837, 0.5169], ["O", 0.6745, 0.5031, 0.3648], ["O", 0.9955, 0.1926, 0.7379], ["Si", 0.4891, 0.644, 0.5314], ["O", 0.9763, 0.4094, 0.7252], ["Sc", 0.6685, 0.7911, 0.7758], ["Si", 0.1545, 0.763, 0.5265], ["O", 0.8221, 0.624, 0.697], ["Sc", 0.156, 0.4148, 0.7641], ["O", 0.3196, 0.2127, 0.4035], ["O", 0.5693, 0.3645, 0.7095], ["O", 0.8764, 0.8048, 0.4816], ["Si", 0.7556, 0.5918, 0.8191], ["O", 0.733, 0.5403, 0.875], ["O", 0.0852, 0.8342, 0.5585], ["Sc", 0.2986, 0.9656, 0.7641], ["O", 0.7713, 0.4756, 0.5493], ["Sc", 0.2988, 0.5463, 0.4332], ["O", 0.27, 0.8736, 0.4901], ["Sc", 0.4149, 0.5068, 0.8281], ["O", 0.9811, 0.9318, 0.395], ["Sc", 0.7575, 0.6399, 0.5221], ["Sc", 0.77, 0.7948, 0.6638], ["O", 0.4674, 0.9709, 0.5752], ["Si", 0.9847, 0.4938, 0.4609], ["Sc", 0.5798, 0.1861, 0.7281], ["Sc", 0.923, 0.2013, 0.4671], ["O", 0.2377, 0.5365, 0.8291], ["O", 0.0706, 0.8121, 0.7612], ["O", 0.7389, 0.1522, 0.2567], ["Si", 0.9934, 0.8905, 0.5856], ["O", 0.6068, 0.7585, 0.4935], ["O", 0.7397, 0.9536, 0.6371], ["O", 0.3643, 0.9904, 0.4073], ["O", 0.3036, 0.8279, 0.8274], ["O", 0.0318, 0.6278, 0.4977], ["O", 0.963, 0.5153, 0.4044], ["O", 0.78, 0.9919, 0.7976], ["O", 0.2662, 0.2481, 0.5449], ["O", 0.308, 0.4857, 0.6066], ["O", 0.5882, 0.5528, 0.6484], ["O", 0.4994, 0.7501, 0.5743], ["O", 0.9721, 0.2132, 0.3986], ["O", 0.7175, 0.7362, 0.4008], ["Sc", 0.7286, 0.3695, 0.4033], ["O", 0.7544, 0.0484, 0.5201], ["Si", 0.397, 0.8078, 0.5917], ["Si", 0.9424, 0.1025, 0.7901], ["O", 0.834, 0.765, 0.5912], ["O", 0.5494, 0.5425, 0.5463], ["Sc", 0.4186, 0.6009, 0.6665], ["Si", 0.1069, 0.1707, 0.53], ["O", 0.4886, 0.4783, 0.3009], ["O", 0.6096, 0.5764, 0.7958], ["O", 0.0029, 0.2468, 0.8237], ["Si", 0.4333, 0.1599, 0.405], ["Sc", 0.5848, 0.9461, 0.6835], ["H", 0.0426, 0.3418, 0.19], ["H", 0.775, 0.7489, 0.3166], ["H", 0.8847, 0.9961, 0.2515], ["H", 0.1092, 0.1674, 0.2989], ["H", 0.4159, 0.4253, 0.9192], ["H", 0.0165, 0.2472, 0.8584], ["H", 0.3738, 0.8735, 0.8525], ["H", 0.6413, 0.5183, 0.8886]]}, "structure_after_r2scan": {"lattice_angstrom": [[11.0, 0.0, 0.0], [-5.5, 9.526, 0.0], [0.0, 0.0, 27.352]], "sites_fractional": [["Mo", 0.1291, 0.6211, 0.0415], ["S", 0.7959, 0.2876, 0.9847], ["S", 0.7959, 0.287, 0.099], ["Mo", 0.2958, 0.9542, 0.0419], ["S", 0.962, 0.6203, 0.9846], ["S", 0.963, 0.6208, 0.099], ["Mo", 0.1282, 0.1199, 0.0419], ["S", 0.7954, 0.7867, 0.9846], ["S", 0.7961, 0.7876, 0.0989], ["Mo", 0.2964, 0.4547, 0.0417], ["S", 0.9622, 0.1205, 0.9845], ["S", 0.9619, 0.1201, 0.0988], ["Mo", 0.4625, 0.7878, 0.0421], ["S", 0.1293, 0.454, 0.9845], ["S", 0.1297, 0.4547, 0.0982], ["Mo", 0.4627, 0.2872, 0.0423], ["S", 0.1289, 0.9536, 0.9847], ["S", 0.1286, 0.9536, 0.0989], ["Mo", 0.6291, 0.6207, 0.042], ["S", 0.2953, 0.2864, 0.9854], ["S", 0.2951, 0.2873, 0.099], ["Mo", 0.7958, 0.9538, 0.0416], ["S", 0.463, 0.6223, 0.985], ["S", 0.4624, 0.621, 0.0991], ["Mo", 0.6294, 0.121, 0.0418], ["S", 0.2963, 0.7881, 0.9846], ["S", 0.2954, 0.7874, 0.0989], ["Mo", 0.7962, 0.4539, 0.0421], ["S", 0.4626, 0.1212, 0.9849], ["S", 0.4627, 0.1204, 0.0991], ["Mo", 0.9622, 0.7869, 0.0417], ["S", 0.6294, 0.4535, 0.9857], ["S", 0.6296, 0.4542, 0.0994], ["Mo", 0.9623, 0.287, 0.0418], ["S", 0.6289, 0.9541, 0.9848], ["S", 0.6298, 0.9545, 0.099], ["Si", 0.4726, 0.1106, 0.6071], ["Si", 0.6979, 0.5106, 0.6767], ["Sc", 0.1672, 0.479, 0.5638], ["Si", 0.974, 0.8841, 0.7746], ["O", 0.5092, 0.2483, 0.5741], ["O", 0.6889, 0.5186, 0.465], ["O", 0.943, 0.2595, 0.6486], ["O", 0.0992, 0.4383, 0.472], ["Sc", 0.8413, 0.1393, 0.5917], ["Sc", 0.3617, 0.2966, 0.7346], ["Sc", 0.9891, 0.614, 0.7427], ["O", 0.0846, 0.1566, 0.4726], ["O", 0.4692, 0.4653, 0.8922], ["Sc", 0.108, 0.1358, 0.3958], ["O", 0.9661, 0.2994, 0.1913], ["O", 0.0242, 0.356, 0.2856], ["O", 0.8058, 0.2942, 0.352], ["Si", 0.9152, 0.2661, 0.7051], ["Si", 0.6696, 0.9295, 0.4848], ["O", 0.3441, 0.5714, 0.512], ["O", 0.7809, 0.6864, 0.297], ["O", 0.7633, 0.4351, 0.6422], ["O", 0.6047, 0.7882, 0.7082], ["Si", 0.3739, 0.8827, 0.4482], ["O", 0.8594, 0.7847, 0.8166], ["O", 0.8501, 0.5449, 0.7942], ["O", 0.3067, 0.0322, 0.6226], ["O", 0.0308, 0.0364, 0.5589], ["O", 0.7863, 0.9694, 0.4414], ["O", 0.0327, 0.2635, 0.5479], ["Si", 0.2211, 0.0805, 0.6583], ["O", 0.4383, 0.1881, 0.7765], ["O", 0.2943, 0.2501, 0.6524], ["O", 0.2932, 0.349, 0.7931], ["O", 0.7524, 0.1692, 0.7214], ["Si", 0.9268, 0.2355, 0.247], ["O", 0.4679, 0.5129, 0.4164], ["Si", 0.8545, 0.8638, 0.4311], ["O", 0.316, 0.7286, 0.4272], ["O", 0.6945, 0.4198, 0.2794], ["O", 0.9746, 0.1154, 0.2552], ["O", 0.0108, 0.5001, 0.5922], ["O", 0.2272, 0.4484, 0.3749], ["O", 0.871, 0.8795, 0.7311], ["Sc", 0.6717, 0.2399, 0.2981], ["O", 0.5402, 0.2148, 0.3565], ["O", 0.8379, 0.3564, 0.4729], ["O", 0.7651, 0.2701, 0.5714], ["O", 0.0492, 0.0436, 0.7971], ["Si", 0.6619, 0.5256, 0.3084], ["O", 0.4717, 0.9885, 0.7381], ["Si", 0.844, 0.4316, 0.5928], ["Sc", 0.4101, 0.3767, 0.5943], ["O", 0.4046, 0.8004, 0.6521], ["O", 0.2546, 0.7243, 0.566], ["O", 0.5329, 0.9384, 0.4697], ["Si", 0.6332, 0.5663, 0.4174], ["O", 0.3223, 0.4803, 0.7164], ["Sc", 0.3561, 0.3812, 0.3517], ["O", 0.241, 0.0726, 0.7161], ["O", 0.4798, 0.74, 0.8036], ["O", 0.56, 0.2358, 0.4491], ["O", 0.5629, 0.1335, 0.656], ["O", 0.1826, 0.2044, 0.3264], ["O", 0.0573, 0.9632, 0.6436], ["O", 0.2125, 0.662, 0.7585], ["Sc", 0.0209, 0.383, 0.3551], ["Si", 0.3167, 0.7034, 0.8052], ["Sc", 0.656, 0.3223, 0.5145], ["O", 0.6766, 0.4987, 0.3706], ["O", 0.0054, 0.2084, 0.7385], ["Si", 0.4966, 0.6524, 0.5358], ["O", 0.9872, 0.4261, 0.7273], ["Sc", 0.6785, 0.8066, 0.7784], ["Si", 0.1621, 0.7677, 0.5287], ["O", 0.8397, 0.6356, 0.701], ["Sc", 0.1668, 0.4321, 0.7659], ["O", 0.3276, 0.2132, 0.4028], ["O", 0.5779, 0.3816, 0.7096], ["O", 0.8901, 0.815, 0.482], ["Si", 0.7668, 0.6096, 0.8223], ["O", 0.7447, 0.5646, 0.879], ["O", 0.0846, 0.8254, 0.5632], ["Sc", 0.3103, 0.9843, 0.7682], ["O", 0.7903, 0.5034, 0.5513], ["Sc", 0.3039, 0.5484, 0.4366], ["O", 0.2755, 0.8849, 0.4931], ["Sc", 0.4235, 0.516, 0.8305], ["O", 0.9807, 0.938, 0.3936], ["Sc", 0.7668, 0.6626, 0.5261], ["Sc", 0.7776, 0.8156, 0.6649], ["O", 0.4788, 0.9843, 0.5767], ["Si", 0.9949, 0.4999, 0.4612], ["Sc", 0.5887, 0.2044, 0.7295], ["Sc", 0.9289, 0.2077, 0.468], ["O", 0.25, 0.5501, 0.8319], ["O", 0.0822, 0.8286, 0.7641], ["O", 0.7601, 0.1685, 0.2538], ["Si", 0.0065, 0.9001, 0.5879], ["O", 0.6216, 0.7645, 0.4986], ["O", 0.746, 0.9724, 0.6386], ["O", 0.3737, 0.9926, 0.4094], ["O", 0.3111, 0.8402, 0.8303], ["O", 0.0464, 0.6344, 0.4976], ["O", 0.9719, 0.5174, 0.4043], ["O", 0.7917, 0.0082, 0.7989], ["O", 0.2799, 0.2751, 0.5427], ["O", 0.3195, 0.4999, 0.6094], ["O", 0.6103, 0.5831, 0.6528], ["O", 0.5097, 0.7628, 0.5774], ["O", 0.977, 0.2186, 0.3996], ["O", 0.7206, 0.7313, 0.4054], ["Sc", 0.7403, 0.3664, 0.4022], ["O", 0.7659, 0.0546, 0.5218], ["Si", 0.4071, 0.8216, 0.5938], ["Si", 0.9536, 0.1196, 0.7911], ["O", 0.842, 0.7862, 0.5927], ["O", 0.5571, 0.5519, 0.5516], ["Sc", 0.4318, 0.6193, 0.669], ["Si", 0.119, 0.183, 0.5301], ["O", 0.5022, 0.4913, 0.3053], ["O", 0.6208, 0.5921, 0.7982], ["O", 0.0141, 0.2644, 0.8243], ["Si", 0.4423, 0.1615, 0.4046], ["Sc", 0.5927, 0.9641, 0.6859], ["H", 0.0614, 0.3737, 0.1876], ["H", 0.791, 0.757, 0.32], ["H", 0.919, 0.0247, 0.2406], ["H", 0.1192, 0.18, 0.2985], ["H", 0.4126, 0.3818, 0.9109], ["H", 0.026, 0.2682, 0.8591], ["H", 0.3674, 0.8797, 0.8593], ["H", 0.6474, 0.5242, 0.8908]]}, "definitions": "The barrier for holes is the channel's valence edge less the insulator's, and that for electrons is the insulator's conduction edge less the channel's. By our own rule, the glass's valence edge passes over one filled level for every 20 anions, which in oxides usually puts it 0.2 to 0.7 eV under the highest, and with nitrogen can put it further. Its conduction edge passes over up to as many empty levels that are spread over fewer than ten atoms.", "run_times": ["r²SCAN and HSE06 on the channel in our DFT code, 2 runs (3 to 12 atoms): 8 to 30 s each on 16 vCPUs (AMD EPYC, Intel Xeon).", "melt, quench and vibrations of the glass with PET-MAD, 6 runs (110 atoms): 1,724 to 2,504 s each on 4 vCPUs (AMD EPYC).", "r²SCAN relaxation of the glass in our DFT code, 6 runs (110 atoms): 144 to 370 s each on 16 vCPUs (AMD EPYC, Intel Xeon).", "levels of the glass in our DFT code, once with HSE06 and twice with dielectric-dependent PBE0, 6 runs (110 atoms): 204 to 1,012 s each on 16 vCPUs (AMD EPYC).", "melt and quench of the film with PET-MAD, 16 runs (133 atoms): 1,835 to 2,863 s each on 4 vCPUs (AMD EPYC).", "relaxation of the sheet on the film with PET-MAD and D3, 16 runs (169 atoms): 465 to 629 s each on 4 vCPUs (AMD EPYC).", "r²SCAN+rVV10 relaxation of the stack in our DFT code, 16 runs (169 atoms): 57 to 307 s each on 16 vCPUs (AMD EPYC, Intel Xeon)."]}